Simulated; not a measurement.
{"film": "TiAl", "face": "γ-TiAl(110)", "precursor": "TiI4", "co_reactants": ["Al(C2H5)3"], "about": "A calculated cycle of thermal atomic layer deposition (ALD), in growth on one face of the film itself, so it says nothing of nucleation on another material. Its values are calculated, and use a measurement only where they say so. The precursor and the process may never have been tried, and volatility wasn't calculated. * marks an adsorbed species, (g) a gas and (s) a solid. Formulas show which atoms are joined, and no multiple bonds.", "caveat": "In rev-vdW-DF2's tests of this slab with Cl, CO and an adatom, a finer k-mesh than the energies' moved an energy of adsorption by up to 0.02 eV (1.3%), a wider cell (where the site was the same) by 0.02 eV (1.4%), and more held layers by 0.09 eV (6.0%), where the percentages are of those energies' mean size. The film is taken to be this form of the crystal, though it may grow in another, or be amorphous. The clean slab has no moment in rev-vdW-DF2, but r²SCAN+rVV10 has a magnetic state that is 5 meV an atom lower, which isn't used.", "series": ["Thermal ALD on γ-TiAl(110) with Al(C2H5)3, in which the metal's precursor changes", "Thermal ALD on γ-TiAl(110) from TiI4, in which the co-reactant changes", "Thermal ALD from TiI4 and Al(C2H5)3, in which the film or its face changes"], "conditions": "TiI4 at 10 Pa for 2 s, then Al(C2H5)3 at 100 Pa for 10 s, each followed by 5 s in vacuum. Single Al(C2H5)3 units are in equilibrium with larger molecules, which are taken to land as such units with no barrier.", "method": {"slab": "The slab was cut from the crystal at rev-vdW-DF2's lattice (a = 2.808, c = 4.064 Å), and is 8.4 Å thick, with its lowest 57% of atoms held and Al outermost. Its indices are those of the usual four-atom cell, whose a is √2 times that one. In rev-vdW-DF2 it had the lowest surface energy, by only 1 to 3%, of 8 endings of 5 low-index faces that aren't polar, each in its smallest cell, at chemical potentials midway between those of the film's equilibria with its two neighbouring solids.", "dft": "Plane-wave PAW DFT in our DFT code. Each adsorbed fragment and each step was calculated alone on a slab about 11 to 14 Å wide. Learned potentials proposed poses and paths, and rev-vdW-DF2 gave the structures and the adsorbates' harmonic vibrations. r²SCAN+rVV10, optB88-vdW and RPBE are single points on those. optB88-vdW is close kin to rev-vdW-DF2, so their agreement shows little. RPBE has no dispersion, and can leave a molecule unbound on those structures, which acts as a false barrier to its landing, so its kinetics means little for bulky precursors. r²SCAN+rVV10 would make this slab a magnet, so for states with a moment it ran without spin, and rev-vdW-DF2's change with spin was added. ", "network": "The steps were listed by rule: the loss of each ligand, the scissions of small fragments, chosen transfers of H and of ligands, and the ways to volatile products. A step outside that list may be faster. A metal complex or silane that any of our cycles doses is taken only in the pose in which it lands, even where a step makes it on the face. Some have a form that is lower by 0.2 to about 2 eV, so such a step can be far too slow. No step here joins C* to C2*, which can matter. The co-reactant by itself runs on all this cycle's steps, which depend on the precursor's ligands, so its own deposit, and whether growth counts as self-limited, can differ greatly between cycles on one face.", "rates": "Harmonic transition-state theory, on the adsorbates' own modes less a saddle's lowest, with those under 50 cm⁻¹ raised to that, and ideal gases with their full entropy. There's no tunnelling, and equivalent paths count once. Diffusion and a molecule's landing in its adsorbed state are assumed to have no barrier. An atom joins or leaves a solid, with no barrier, as a bare adatom. On a flat face a lone one usually lies well above the solid, so the last ligand may leave more easily at a real step or island. A metal atom can also do so with one of the face's O, as at a kink, and in a further run with one halogen. Either can give etching, which may or may not be real. Where DFT's layers of a compound film's own elements, or of Al or Zn, gather into islands, atoms also pass straight between those and the solids, which can speed etching as well as growth, though a step's values are a lone adatom's. Other atoms first have to leave theirs.", "simulation": "Our own mean-field rate equations, with 15 sites a nm² and nothing fitted to measurements, ran from the clean face for up to 100 cycles. Residues can go on building up for thousands, so even a growth that isn't marked as still changing may later fall, or stop. By-products never return, one with a metal, Si or B but no C or H leaves no faster than its vapour pressure in that functional allows (where it isn't also a reactant, and the calculated solids and 100 Pa of O2 can make it up; RPBE's is often many powers of ten above the others', and can give false etching), and the face keeps its structure. In a cycle, residues stay on top and block the face, and a solid that their chemical potentials favour is only noted. The precursor was also run by itself, on the steps that all its cycles on this face share, and once more with its metal's carbides, nitrides, oxides and phosphides free to grow and one atomic layer of the film within reach. Any carbon of its own can also become graphite, with no barrier, in a third such run, and in no other. In those three its own O, and its N except on a nitride, are crowded as its other fragments are. No other solid has a surface of its own, so the model can miss the growth of an oxide that ends a real window. The cycles ended sooner only where they repeated exactly, or were very slow to integrate. Any others are marked as still changing if their deposit varied by over 5% plus 0.005 atoms a nm² in the last 30, unless they swing. A swing's mean can depend on the time steps. The metal and each calculated compound of the film's two elements can grow, with no barrier to nucleation or to mixing, though a bare metal atom reaches a compound only through its pure solid, and one atomic layer of the earlier film can react in each cycle, or in the whole of a reactant's run by itself. Many windows rest on that depth. Bare foreign adatoms that are under 1e-20 a site name no solid, unless the face also holds islands of them, or bare carbon chains. A gas whose solids weren't calculated is assumed to have another halide's vapour pressure: TiI3 takes TiBr3's. In rev-vdW-DF2 at 300 °C, 37 pairs of one metal's like chlorides, bromides and iodides, of which at least one was under 100 Pa, differed by a mean 0.8 powers of ten (6% of the free energy of vaporisation), and Mo's and Rh's fluorides by up to 4.", "crowding": "A fragment's binding weakens as in DFT's layers of it, or of one with the same two or more atoms other than H, and steeply beyond the densest, which a small cell can make too sharp for a large ligand. Any other, and NH3, is raised by the layer's spreading pressure times its van der Waals footprint, and if it's volatile by at most its binding. Any attraction in DFT's layers is left out, unless single atoms gather into islands. A gas with a calculated vapour pressure counts as volatile above 1e-4 Pa, a sharp switch that can itself start or stop the growth. Only this cycle's own layers lend their curves, so another cycle on this face may crowd the same fragment differently. A molecule that may lie on top of the layer takes almost no room, so one that evaporates slowly can pile up past a layer. A metal complex's saddle is raised as its reactants are, and any other by the mean of its two sides. There are no hydrogen bonds between unlike species, so NH3 and H2O are hindered too much. In 5678 of our rev-vdW-DF2 calculations of a fragment or a saddle in a layer of another, made after this rule was chosen, the mean rise was 0.52 eV, and 0.80 eV by this rule, whose mean error was 0.50 eV (77% of the rises' mean size). 40% of those layers were of O, CO, Cl or F, and 75% on pure metals. A full layer can jam, since a step's products need their whole size in it, which can give a false lack of growth. Growth can be very sensitive to those sizes: making one residue 7% smaller cut one cycle's a hundredfold, and giving fragments that differ only in H their own sizes, in place of one, moved some onsets by over 200 K, in several functionals alike. The model also assumes that H crowds only H, that bare metal atoms crowd only each other, that a co-reactant's own O, N, halogen, Si, B, Al or Zn species crowd only each other (but for O beside a halide or oxide precursor), and that all the rest crowd each other. In DFT's layers those groups do crowd each other. The assumption stands in for a real layer's defects and for reactions on top of it, so the groups' amounts can add up to more than a real face holds. One further run has a single group."}, "checks_against_measurements": ["This model missed our pass mark against published processes (70% of each outcome right, and temperatures within 50 K, better than guessing their median and 75% in order). So did an earlier version, whose cases guided its changes. It ran at its own doses, on flat faces, and is fitted to no case, but wasn't built blind to any. Growth counted, self-limited or not, at any temperature that the paper tried, unless one foreign solid stayed favoured. The figures are rev-vdW-DF2's. Its new cases are too few for a pass. Of 6 processes that grew the metal, it grew it in 3, but all of those are just old cases with one more dose. In 6 that grew an oxide or a nitride, it grew no metal, but nothing else either. For 7 precursors, its temperatures of decomposition were a mean 219 K from the published ones (42% of the absolute temperature; +162 K with its sign), or 120 K (23%; +40 K) if their carbon can become graphite, against 85 K for guessing their median. Many of the published ones are only upper bounds, and one is disputed. On the old cases, which are no test of the changes, it grew the metal in 19 of the 24 that did (RPBE in 4, and rev-vdW-DF2 in 2 if every adsorbate crowds every other), and wrongly in 3 of the 11 that didn't. It was off by 78 K (16%; +58 K) in 18 lowest reported temperatures of growth, against 47 K for guessing, and by 267 K (50%; +255 K) in 8 of decomposition, or 126 K (24%; +37 K) with graphite, against 86 K. Temperatures outside 50 to 650 °C count as those ends, and without graphite 9 of the 15 precursors didn't decompose below 650 °C. Most of the processes that grew the metal burn the ligands of Ru, Rh or Ir, and none confirms the model's growth from a chloride, or of a silicide or an aluminide.", "Against the tabulated enthalpies of 26 whole reactions of 12 precursors (halides, carbonyls and RuO₄), for each molecule of precursor, the mean absolute error was 1.57 eV (47% of the mean size) in rev-vdW-DF2, 1.59 (47%) in r²SCAN+rVV10, 1.94 (57%) in optB88-vdW and 1.76 (52%) in RPBE. Every one was too far uphill in every method, so the methods' spread doesn't show this error. VASP repeated three of them in all but RPBE, and was a further 0.05 to 0.36 eV uphill (2% to 13% of the error). In rev-vdW-DF2, 93 differences between them of over 0.3 eV (5.1 on average) were 15% off, and 95% had the right sign. So rev-vdW-DF2 missed our pass mark (0.5 eV and 15%). For 3 that burn two precursors' ligands, the mean absolute error was 5.53 eV (8.9% of the mean size) in rev-vdW-DF2, 4.46 (7.1%) in r²SCAN+rVV10, 5.67 (9.1%) in optB88-vdW and 4.88 (7.8%) in RPBE. So rev-vdW-DF2 missed our pass mark (the same).", "Against 15 barriers of small molecules on Ru, Rh, Ir and NiAl, derived from measurements (three are those of functionals that match molecular beams, one of them RPBE), the mean absolute error was 0.41 eV (46% of the mean size) in rev-vdW-DF2, 0.50 (55%) in r²SCAN+rVV10, 0.35 (39%) in optB88-vdW and 0.16 (18%) in RPBE. On average rev-vdW-DF2 put the 7 from the gas 0.56 eV (77%) too low, the 5 splittings on the surface 0.29 eV (31%) too low and the 3 recombinations 0.28 eV (22%) too high. In rev-vdW-DF2, 29 differences between them of over 0.2 eV (0.87 on average) were 58% off, and 86% had the right sign. So rev-vdW-DF2 missed our pass mark (0.2 eV and 25%, with differences under 50% off and 85% right in sign). RPBE met it. Trends between faces are barely tested. No measured case had a halogen, a precursor or a large ligand, or was on Mo or a silicide.", "Against 9 binding energies of H, O and small molecules on Ru, Rh and Ir, derived from measurements, the mean absolute error was 0.33 eV (29% of the mean size) in rev-vdW-DF2, 0.49 (43%) in r²SCAN+rVV10, 0.33 (29%) in optB88-vdW and 0.29 (25%) in RPBE. In rev-vdW-DF2, all of them were too strong. RPBE's error is mostly that of NH₃ and two alkanes, which it binds too weakly or not at all. In rev-vdW-DF2, 7 differences between them of over 0.2 eV (0.61 on average) were 25% off, and 100% had the right sign. So rev-vdW-DF2 missed our pass mark (0.2 eV and 25%, with differences under 50% off and 85% right in sign). Trends between faces are barely tested. No measured case had a halogen, a precursor or a large ligand, or was on Mo or a compound."], "this_network": {"fragments": 39, "steps": {"with a saddle": 49, "with no saddle on their lowest proposed path": 3, "with an estimated top": 5, "dropped, since a fragment of theirs falls apart by itself": 2, "left out for want of a value": 2}, "layers": 10, "left_out": ["AlI* + H* → Al* + HI*", "TiI4* + H* → TiI3* + HI*"]}, "how_steps_are_given": "Each functional's list is the reaction energy and the barrier (electronic, in eV), and log10 of the rate constant per second at 200, 300 and 400 °C. All are for the bare face, and count from reactants that lie apart, so crowding changes them. A rate is the constant times each reactant's coverage, and a landing's is for one site at its dose's pressure. The bonds and the prefactor are rev-vdW-DF2's, and the prefactor goes with the electronic barrier at 300 °C. The lists of fastest steps rank only scissions, chosen transfers and desorption, and not additions or most other reverse steps, which may be faster.", "cycle": {"simulation": "rev-vdW-DF2's at 400 °C", "outcome": "no growth of TiAl, with solid C favoured", "route": "A closed route for one unit of film, which doesn't run at any useful rate. It's pieced together from the commonest steps in any of that simulation's cycles, with a preference for taking up a co-reactant and for ordinary by-products.", "net": {"reaction": "7/3 Al(C2H5)3(g) + TiI4(g) → TiAl(s) + 4/3 AlI3(g) + 7 C2H4(g) + 7/2 H2(g)", "electronic energy, and free energy at 200, 300 and 400 °C with each gas at 1 bar, in eV": {"rev-vdW-DF2": [6.24, 0.04, -1.05, -2.12], "r²SCAN+rVV10": [6.99, 0.79, -0.29, -1.37], "optB88-vdW": [6.38, 0.18, -0.9, -1.98], "RPBE": [5.4, -0.8, -1.89, -2.96]}, "agreement": "The functionals agree on the sign at 300 °C, where they differ by up to 1.60 eV, or 155% of its mean size.", "by_other_methods": {"about": "Enthalpy at 298 K, partly from measurement. The gases and the solid's free atoms are in each method, in Gaussians, with rev-vdW-DF2's vibrations. The atoms condense by their elements' measured enthalpies of sublimation (CRC Handbook, 2000), and a compound forms from its elements in rev-vdW-DF2. It has no spin–orbit coupling, whose lowering of a heavy atom would put deposition further downhill. No rate or simulation uses it. Against the tabulated enthalpies of 12 reductions of gaseous halides and oxides by H₂, the mean absolute error was 0.46 eV (20% of the mean size) in ωB97M-V, 0.55 (23%) in ωB97M(2) and 0.35 (15%) in CCSD(T). So ωB97M-V missed our pass mark (0.5 eV and 15%). On the 26 reactions by which the slabs' methods were checked, the mean absolute error was 0.72 eV (21% of the mean size) in ωB97M-V, 0.85 (25%) in ωB97M(2) and 0.32 (9.4%) in CCSD(T). On the 3 that burn ligands, the mean absolute error was 1.68 eV (2.7% of the mean size) in ωB97M-V, 1.68 (2.7%) in ωB97M(2) and 0.32 (2.1%) in CCSD(T) (on the 1 that gave a value). No scored case had Rh or Ir.", "enthalpy_at_25_°C_eV": {"CCSD(T)": 4.73, "ωB97M-V": 4.43, "ωB97M(2)": 5.36}}}, "doses": [{"dose": "TiI4", "sum": "2/3 Al3Ti(s) + TiI4(g) + Al* → 5/3 TiAl(s) + 4/3 AlI3(g)", "steps": [{"step": "TiI4(g) → TiI4*", "rev-vdW-DF2": [-0.99, 0.0, 3.5, 3.5, 3.5], "r²SCAN+rVV10": [-0.96, 0.0, 3.5, 3.5, 3.5], "optB88-vdW": [-1.12, 0.0, 3.5, 3.5, 3.5], "RPBE": [-0.17, 0.0, 0.8, 0.7, 0.7]}, {"step": "TiI4* → TiI3* + I*", "note": "Its top is the highest of several saddles.", "rev-vdW-DF2": [-1.47, 0.13, 10.5, 10.8, 10.9], "r²SCAN+rVV10": [-1.61, 0.11, 10.7, 10.9, 11.1], "optB88-vdW": [-1.33, 0.17, 10.1, 10.5, 10.7], "RPBE": [-1.08, 0.22, 9.6, 10.0, 10.3], "bonds_at_the_saddle": "Ti–I 2.75 Å", "log10_prefactor": 11.9}, {"step": "TiI3* → TiI2* + I*", "rev-vdW-DF2": [0.22, 0.32, 8.8, 9.4, 9.8], "r²SCAN+rVV10": [0.24, 0.35, 8.5, 9.2, 9.6], "optB88-vdW": [0.19, 0.27, 9.4, 9.9, 10.2], "RPBE": [0.03, 0.13, 10.8, 11.1, 11.2], "bonds_at_the_saddle": "Ti–I 4.63 Å", "log10_prefactor": 12.2}, {"step": "TiI2* → TiI* + I*", "rev-vdW-DF2": [0.63, 0.72, 4.9, 6.2, 7.1], "r²SCAN+rVV10": [0.74, 0.85, 3.5, 5.0, 6.1], "optB88-vdW": [0.62, 0.74, 4.6, 6.0, 6.9], "RPBE": [0.57, 0.86, 3.4, 5.0, 6.1], "bonds_at_the_saddle": "Ti–I 3.81 Å", "log10_prefactor": 12.5}, {"step": "1/2 Al3Ti(s) → 1/2 TiAl(s) + Al*", "times": "4/3", "reaction_energy_eV": {"rev-vdW-DF2": 0.63, "r²SCAN+rVV10": 0.73, "optB88-vdW": 0.59, "RPBE": 0.68}}, {"step": "TiI* → Ti* + I*", "rev-vdW-DF2": [0.83, 0.88, 2.8, 4.5, 5.6], "r²SCAN+rVV10": [0.94, 0.99, 1.7, 3.5, 4.8], "optB88-vdW": [0.84, 0.86, 3.0, 4.6, 5.7], "RPBE": [0.87, 0.87, 3.1, 4.7, 5.8], "bonds_at_the_saddle": "Ti–I 5.29 Å", "log10_prefactor": 12.2}, {"step": "Al* + I* → AlI*", "times": "4/3", "rev-vdW-DF2": [-0.74, 0.03, 12.0, 12.1, 12.1], "r²SCAN+rVV10": [-0.89, 0.06, 11.7, 11.8, 11.9], "optB88-vdW": [-0.74, 0.03, 12.0, 12.0, 12.1], "RPBE": [-0.85, 0.0, 12.5, 12.4, 12.4], "bonds_at_the_saddle": "Al–I 3.29 Å", "log10_prefactor": 12.3}, {"step": "AlI* + I* → AlI2*", "times": "4/3", "rev-vdW-DF2": [-0.17, 0.05, 11.7, 11.8, 11.9], "r²SCAN+rVV10": [-0.19, 0.06, 11.6, 11.7, 11.8], "optB88-vdW": [-0.16, 0.05, 11.7, 11.8, 11.8], "RPBE": [-0.13, 0.12, 11.0, 11.2, 11.4], "bonds_at_the_saddle": "Al–I 3.24 Å", "log10_prefactor": 12.2}, {"step": "AlI2* + I* → AlI3(g)", "times": "4/3", "note": "No minimum was found for AlI3*, whose pieces stand for it.", "rev-vdW-DF2": [2.36, 2.36, -7.3, -3.2, -0.3], "r²SCAN+rVV10": [2.47, 2.47, -8.5, -4.1, -1.1], "optB88-vdW": [2.33, 2.33, -7.1, -2.9, -0.1], "RPBE": [1.45, 1.45, 2.3, 4.8, 6.5], "log10_prefactor": 17.6}, {"step": "Ti* → Ti(s)", "reaction_energy_eV": {"rev-vdW-DF2": -0.58, "r²SCAN+rVV10": -0.61, "optB88-vdW": -0.57, "RPBE": -0.46}}, {"step": "Ti(s) + Al* → TiAl(s)", "reaction_energy_eV": {"rev-vdW-DF2": -1.06, "r²SCAN+rVV10": -1.22, "optB88-vdW": -1.03, "RPBE": -1.1}}]}, {"dose": "Al(C2H5)3", "sum": "2/3 TiAl(s) + 7/3 Al(C2H5)3(g) → 2/3 Al3Ti(s) + Al* + 7 C2H4(g) + 7/2 H2(g)", "steps": [{"step": "Al(C2H5)3(g) → Al(C2H5)3*", "times": "7/3", "rev-vdW-DF2": [-1.15, 0.0, 4.9, 4.8, 4.8], "r²SCAN+rVV10": [-1.34, 0.0, 4.9, 4.8, 4.8], "optB88-vdW": [-1.14, 0.0, 4.9, 4.8, 4.8], "RPBE": [0.12, 0.12, -3.0, -2.5, -2.2]}, {"step": "Al(C2H5)3* → Al(C2H5)* + 2 C2H5*, with no saddle by assumption", "times": "7/3", "note": "Many starts of Al(C2H5)3* fell apart as they relaxed on the learned potential PET-MAD, so the simulation lets it split and rejoin with no saddle, beside any path that has one. DFT didn't test that.", "reaction_energy_eV": {"rev-vdW-DF2": -0.31, "r²SCAN+rVV10": -0.2, "optB88-vdW": -0.34, "RPBE": -0.72}}, {"step": "Al(C2H5)* → Al* + C2H5*", "times": "7/3", "rev-vdW-DF2": [1.05, 1.17, 0.3, 2.4, 3.9], "r²SCAN+rVV10": [1.23, 1.34, -1.5, 0.9, 2.6], "optB88-vdW": [1.02, 1.17, 0.3, 2.4, 3.9], "RPBE": [1.11, 1.31, -1.2, 1.2, 2.9], "bonds_at_the_saddle": "Al–C 2.77 Å", "log10_prefactor": 12.7}, {"step": "C2H5* → C2H4* + H*", "times": "7", "rev-vdW-DF2": [0.22, 0.95, 3.5, 5.0, 6.1], "r²SCAN+rVV10": [0.14, 0.97, 3.3, 4.9, 6.0], "optB88-vdW": [0.35, 1.0, 2.9, 4.6, 5.7], "RPBE": [0.82, 1.17, 1.2, 3.1, 4.5], "bonds_at_the_saddle": "C–H 1.50 Å", "log10_prefactor": 13.4}, {"step": "C2H4* → C2H4(g)", "times": "7", "rev-vdW-DF2": [0.31, 0.31, 13.0, 13.1, 13.1], "r²SCAN+rVV10": [0.42, 0.42, 12.7, 13.1, 13.1], "optB88-vdW": [0.23, 0.23, 13.0, 13.1, 13.1], "RPBE": [-0.53, 0.0, 13.0, 13.1, 13.1], "log10_prefactor": 15.8}, {"step": "2 H* → H2*", "times": "7/2", "rev-vdW-DF2": [1.09, 1.64, -3.6, -0.4, 1.8], "r²SCAN+rVV10": [1.23, 1.78, -5.1, -1.7, 0.7], "optB88-vdW": [1.04, 1.61, -3.3, -0.1, 2.0], "RPBE": [0.81, 1.47, -1.8, 1.0, 3.1], "bonds_at_the_saddle": "H–H 0.78 Å", "log10_prefactor": 14.0}, {"step": "H2* → H2(g)", "times": "7/2", "rev-vdW-DF2": [0.05, 0.05, 11.7, 11.6, 11.5], "r²SCAN+rVV10": [0.04, 0.04, 11.8, 11.7, 11.6], "optB88-vdW": [0.06, 0.06, 11.6, 11.5, 11.5], "RPBE": [0.0, 0.0, 12.2, 12.0, 11.9], "log10_prefactor": 12.0}, {"step": "1/2 TiAl(s) + Al* → 1/2 Al3Ti(s)", "times": "4/3", "reaction_energy_eV": {"rev-vdW-DF2": -0.63, "r²SCAN+rVV10": -0.73, "optB88-vdW": -0.59, "RPBE": -0.68}}]}]}, "competing_reactions": {"fastest_steps_of_each_reactant_and_ligand": {"TiI4*": [{"step": "TiI4* + Al(C2H5)* + C2H5* → Al(C2H5)2I* + TiI3*", "note": "No minimum was found for Al(C2H5)2*, whose pieces stand for it.", "rev-vdW-DF2": [-1.35, 0.0, 13.0, 13.1, 13.1], "r²SCAN+rVV10": [-1.56, 0.0, 13.0, 13.1, 13.1], "optB88-vdW": [-1.2, 0.0, 13.0, 13.1, 13.1], "RPBE": [-0.68, 0.0, 13.0, 13.1, 13.1], "bonds_at_the_saddle": "Ti–I 3.80 Å, Al–I 3.42 Å", "log10_prefactor": 13.1}, {"step": "Al(C2H5)3* + TiI4* → Al(C2H5)3I* + TiI3*", "note": "Its top isn't a converged saddle, but is held where a learned potential's was.", "rev-vdW-DF2": [-1.26, 0.0, 13.0, 13.1, 13.1], "r²SCAN+rVV10": [-1.28, 0.0, 13.0, 13.1, 13.1], "optB88-vdW": [-1.27, 0.0, 13.0, 13.1, 13.1], "RPBE": [-1.2, 0.0, 13.0, 13.1, 13.1], "log10_prefactor": 13.1}, {"step": "TiI4* + Al* → TiI3* + AlI*", "note": "Its top is the highest of several saddles.", "rev-vdW-DF2": [-2.21, 0.08, 11.1, 11.2, 11.3], "r²SCAN+rVV10": [-2.5, 0.06, 11.3, 11.4, 11.5], "optB88-vdW": [-2.07, 0.11, 10.7, 10.9, 11.1], "RPBE": [-1.93, 0.2, 9.8, 10.2, 10.5], "bonds_at_the_saddle": "Ti–I 2.68 Å, I–Al 4.38 Å", "log10_prefactor": 12.0}, {"step": "TiI4* → TiI4(g)", "rev-vdW-DF2": [0.99, 0.99, 7.0, 8.6, 9.7], "r²SCAN+rVV10": [0.96, 0.96, 7.3, 8.9, 10.0], "optB88-vdW": [1.12, 1.12, 5.6, 7.5, 8.8], "RPBE": [0.17, 0.17, 13.0, 13.1, 13.1], "log10_prefactor": 17.3}], "Al(C2H5)3*": [{"step": "Al(C2H5)3* + TiI4* → Al(C2H5)3I* + TiI3*", "values": "as above"}, {"step": "Al(C2H5)3* → Al(C2H5)* + 2 C2H5*", "note": "No minimum was found for Al(C2H5)2*, whose pieces stand for it.", "rev-vdW-DF2": [-0.31, 0.02, 12.5, 12.6, 12.6], "r²SCAN+rVV10": [-0.2, 0.03, 12.5, 12.5, 12.6], "optB88-vdW": [-0.34, 0.03, 12.5, 12.5, 12.6], "RPBE": [-0.72, 0.01, 12.7, 12.7, 12.7], "bonds_at_the_saddle": "Al–C 2.30 Å", "log10_prefactor": 12.8}, {"step": "Al(C2H5)3* → Al(C2H5)3(g)", "rev-vdW-DF2": [1.15, 1.15, 7.3, 9.3, 10.7], "r²SCAN+rVV10": [1.34, 1.34, 5.3, 7.6, 9.2], "optB88-vdW": [1.14, 1.14, 7.4, 9.4, 10.7], "RPBE": [-0.12, 0.0, 13.0, 13.1, 13.1], "log10_prefactor": 19.4}], "C2H5*": [{"step": "C2H5* → CH3CH* + H*", "rev-vdW-DF2": [-0.56, 0.71, 6.6, 7.6, 8.3], "r²SCAN+rVV10": [-0.65, 0.69, 6.7, 7.7, 8.4], "optB88-vdW": [-0.44, 0.87, 4.9, 6.2, 7.1], "RPBE": [-0.04, 1.2, 1.4, 3.3, 4.6], "bonds_at_the_saddle": "C–H 1.50 Å", "log10_prefactor": 13.8}, {"step": "C2H5* → C2H4* + H*", "values": "as above"}, {"step": "C2H5* → CH2* + CH3*", "rev-vdW-DF2": [-0.17, 1.17, 0.8, 2.8, 4.3], "r²SCAN+rVV10": [-0.24, 1.16, 1.0, 3.0, 4.4], "optB88-vdW": [-0.15, 1.25, 0.0, 2.2, 3.7], "RPBE": [0.09, 1.49, -2.6, 0.1, 1.9], "bonds_at_the_saddle": "C–C 2.05 Å", "log10_prefactor": 13.2}]}, "the_precursor_alone": {"about": "One dose and purge of the precursor on the clean face at 400 °C, in rev-vdW-DF2's simulation.", "gases_given_off_less_taken_up_per_nm2": {"TiI4(g)": -9.5, "TiI3(g)": 9.4, "AlI3(g)": 0.77, "AlI(g)": 0.12}, "left_on_each_nm2": {"TiI2*": 2.1, "AlI*": 0.78, "TiI3*": 0.56, "AlI2*": 0.2, "Al*": 0.19, "I*": 0.11}, "one_of_its_routes": "1/6 TiAl(s) + TiI4(g) → 1/6 AlI3(g) + 7/6 TiI3(g)", "steps": [{"step": "TiI4(g) → TiI4*", "values": "as above"}, {"step": "TiI4* → TiI3* + I*", "values": "as above"}, {"step": "TiI3* → TiI3(g)", "times": "7/6", "rev-vdW-DF2": [3.09, 3.09, -14.1, -8.6, -4.7], "r²SCAN+rVV10": [3.0, 3.0, -13.2, -7.8, -4.0], "optB88-vdW": [3.04, 3.04, -13.5, -8.1, -4.3], "RPBE": [1.87, 1.87, -1.2, 2.1, 4.4], "log10_prefactor": 18.6}, {"step": "TiAl(s) → Ti(s) + Al*", "times": "1/6", "reaction_energy_eV": {"rev-vdW-DF2": 1.06, "r²SCAN+rVV10": 1.22, "optB88-vdW": 1.03, "RPBE": 1.1}}, {"step": "Ti(s) → Ti*", "times": "1/6", "reaction_energy_eV": {"rev-vdW-DF2": 0.58, "r²SCAN+rVV10": 0.61, "optB88-vdW": 0.57, "RPBE": 0.46}}, {"step": "Al* + I* → AlI*", "times": "1/6", "values": "as above"}, {"step": "AlI* + I* → AlI2*", "times": "1/6", "values": "as above"}, {"step": "AlI2* + I* → AlI3(g)", "times": "1/6", "values": "as above"}, {"step": "Ti* + I* → TiI*", "times": "1/6", "rev-vdW-DF2": [-0.83, 0.04, 11.7, 11.8, 11.8], "r²SCAN+rVV10": [-0.94, 0.05, 11.6, 11.7, 11.8], "optB88-vdW": [-0.84, 0.02, 12.0, 12.0, 12.0], "RPBE": [-0.87, 0.0, 12.3, 12.3, 12.3], "bonds_at_the_saddle": "Ti–I 5.29 Å", "log10_prefactor": 12.1}, {"step": "TiI* + I* → TiI2*", "times": "1/6", "rev-vdW-DF2": [-0.63, 0.09, 11.4, 11.6, 11.7], "r²SCAN+rVV10": [-0.74, 0.11, 11.2, 11.4, 11.6], "optB88-vdW": [-0.62, 0.12, 11.1, 11.3, 11.5], "RPBE": [-0.57, 0.29, 9.3, 9.8, 10.2], "bonds_at_the_saddle": "Ti–I 3.81 Å", "log10_prefactor": 12.4}, {"step": "TiI2* + I* → TiI3*", "times": "1/6", "rev-vdW-DF2": [-0.22, 0.1, 11.0, 11.2, 11.3], "r²SCAN+rVV10": [-0.24, 0.11, 10.9, 11.1, 11.3], "optB88-vdW": [-0.19, 0.07, 11.3, 11.5, 11.6], "RPBE": [-0.03, 0.1, 11.0, 11.2, 11.4], "bonds_at_the_saddle": "Ti–I 4.63 Å", "log10_prefactor": 12.1}]}, "by_thermodynamics": {"about": "Each reactant's most favourable overall reaction by itself or with the film, whatever its rate, among the calculated solids and this network's gases, by rev-vdW-DF2's free energy at 300 °C.", "TiI4": "none", "Al(C2H5)3": {"reaction": "28 TiAl(s) + Al(C2H5)3(g) → 29/2 TiAl2(s) + 15/2 TiH2(s) + 6 TiC(s)", "electronic energy, and free energy at 200, 300 and 400 °C with each gas at 1 bar, in eV": {"rev-vdW-DF2": [-17.39, -15.99, -15.47, -14.96], "r²SCAN+rVV10": [-18.5, -17.09, -16.57, -16.07], "optB88-vdW": [-17.31, -15.91, -15.38, -14.88], "RPBE": [-11.81, -10.41, -9.89, -9.38]}, "agreement": "The functionals agree on the sign at 300 °C, where they differ by up to 6.68 eV, or 47% of its mean size."}}, "decomposition_in_the_gas": {"method": "Single points in Gaussian bases in our DFT code, on PBE0-D3(BJ) structures, for the single steps that a search with the learned potential OrbMol-v2 found likeliest. Saddles have transition-state theory's rates, and bonds that break without one a ceiling, from rejoining at every collision. The rates are for 10 Pa of the vapour in 100 Pa of N2, and are forward ones alone, so less is lost where the products rejoin. Surfaces, chains and routes of several steps aren't counted, and can be far faster. Against 5 measured rates of silanes' and aluminium alkyls' eliminations at high pressure, the rates were off by a mean factor of 18.1 in ωB97M-V, 19.8 in PBE0-D3(BJ) and 86.0 in r²SCAN-D4. As free-energy barriers, in ωB97M-V, 8 differences between them of over 0.2 eV (0.68 on average) were 29% off, and 100% had the right sign. So ωB97M-V missed our pass mark (tenfold, with differences under 50% off and 85% right in sign). No transition metal's rate was checked, nor the slowing at low pressure. These rates aren't in the simulation.", "TiI4": {"fastest_at_400_°C": "TiI4 → TiI3 + I", "doubts": ["Some of these results are doubtful; see the notes after them."], "log10 of a ceiling on the calculated channels' forward rate per second at 200, 300 and 400 °C": {"ωB97M-V": [-5.8, -2.7, -0.6], "PBE0-D3(BJ)": [-9.5, -5.7, -3.1], "r²SCAN-D4": [-12.3, -7.9, -4.9], "ωB97M(2)": [-12.8, -8.3, -5.2], "CCSD(T)": [-11.4, -7.2, -4.3]}, "notes_on_the_results": {"doubts": ["ωB97M-V's energy of TiI4 → TiI3 + I is 59 kJ/mol below CCSD(T)'s 280 (both electronic), so the main value is unsure."]}}, "Al(C2H5)3": {"fastest_at_400_°C": "Al(C2H5)3 → AlH(C2H5)2 + C2H4", "log10 of the calculated channels' forward rate per second at 200, 300 and 400 °C": {"ωB97M-V": [-1.5, 1.0, 2.8], "PBE0-D3(BJ)": [-0.8, 1.6, 3.3], "r²SCAN-D4": [0.5, 2.6, 4.2], "ωB97M(2)": [-2.0, 0.6, 2.4], "CCSD(T)": [-1.8, 0.8, 2.6]}}}}, "simulated_growth": {"about": "Simulated every 25 °C. Growth is the metal's atoms a nm² in the last cycle, and counts from 0.15. It's unlimited, as in chemical vapour deposition, if it's over 30 or if a dose of the precursor by itself still deposits over a quarter as much after 200 to 1,900 s of it, on the shared steps, which lack any traps or routes that this cycle's add. That deposit may then still be changing, by tenfold or more. What one reactant deposits otherwise is named at about that share, and etching is a net loss of the metal. Such rates assume an endless supply of gas. Self-limited growth needn't be saturated, since the cycle may clear the residues that stop a reactant by itself. A window is where growth is self-limited, the metal's share of the deposit is within 9 at.% of the film's, the precursor doesn't go on depositing with its residues, and no foreign solid is named. One is named only if it's favoured at the end of every dose (in unlimited growth, of the precursor's), among the elements and the incomplete set of compounds, nearly all binary, that were calculated. The face also has to hold over one atom a nm² of each of its foreign elements, even if only in whole ligands, so a solid may be favoured within a window too. Of several, the one that gains most for each of its atoms is named, though another may be more stable. Where the cycles swing, and no solid passes that test in all of them, one that passes it in over half of them is named. All four functionals put every checked deposition from a halide, a carbonyl or RuO4 too far uphill, by about half of its enthalpy's mean size, so a lack of growth, or etching, may be false even where they agree.", "doubt": "TiI3 (which is assumed to be as volatile as TiBr3) leaves as fast as its vapour pressure in the model allows at 200 to 225 °C in r²SCAN+rVV10; 200 to 225 °C in optB88-vdW. That rate is an upper bound, and the pressure can be several powers of ten off, so any etching, onset or end of growth there is unsure. Near or below the simulated amounts of C*, DFT's layers rebuild the face or react, so their saturation is unsure, and a real face may go on reacting.", "rev-vdW-DF2": {"outcomes": {"50 to 375 °C": "no growth of TiAl, with solid TiC favoured", "400 to 425 °C": "no growth of TiAl, with solid C favoured", "450 to 475 °C": "no growth of TiAl, with solid C favoured; the co-reactant by itself, from the clean face, goes on depositing its own metal", "500 to 650 °C": "the cycles deposit an excess of the co-reactant's metal, with solid C favoured; the co-reactant by itself, from the clean face, goes on depositing its own metal"}, "°C": [100, 150, 200, 250, 300, 350, 400], "Ti in a cycle": [0, 0.0078, 0, 0, 0, 0, 0], "Al in a cycle": [0, 0, 0, 0, 0.016, 0.023, 0], "Ti from the precursor alone": [0, 0, -0.049, -0.032, "etches all within reach", "etches all within reach", "etches all within reach"], "still_changing_in_the_last_cycle": "300 and 350 to 400 °C", "at_400_°C_where_the_cycles_give_no_growth": {"left_on_each_nm2": {"Al*": 14, "C*": 12, "Al(C2H5)*": 4.7}, "most_limiting_step": "C2H2* → C2H2(g), in the dose and purge of Al(C2H5)3. Its barrier on the bare face is 2.66 eV. Made ten times faster both ways, it raises the growth a few cycles later from 1.2e-07 to 0.00042, the most of 33 tried that pile up no residue. Over the last 20 of 200 more cycles the mean growth is 0.00074 with that haste, and 2.4e-07 without."}}, "r²SCAN+rVV10": {"outcomes": {"50 to 450 °C": "no growth of TiAl, with solid TiC favoured", "475 to 500 °C": "no growth of TiAl, with solid C favoured", "525 to 550 °C": "no growth of TiAl, with solid C favoured; the co-reactant by itself, from the clean face, goes on depositing its own metal", "575 to 650 °C": "the cycles deposit an excess of the co-reactant's metal, with solid C favoured; the co-reactant by itself, from the clean face, goes on depositing its own metal"}, "°C": [100, 150, 200, 250, 300, 350, 400], "Ti in a cycle": [0.0056, 0, 0, 0, 0, 0, 0], "Al in a cycle": [0, 0, 0, 0, 0, 0.014, 0.017], "Ti from the precursor alone": [0, 0, -0.082, "etches all within reach", "etches all within reach", "etches all within reach", "etches all within reach"], "still_changing_in_the_last_cycle": "125, 350, 400 to 425 and 475 °C", "at_400_°C_where_the_cycles_give_no_growth": {"left_on_each_nm2": {"C*": 12, "Al(C2H5)*": 3.8, "Al*": 1.2, "H*": 0.096}, "most_limiting_step": "None was confirmed. Making Al(C2H5)3* → Al(C2H5)* + 2 C2H5* ten times faster both ways raises the growth a few cycles later from 4.5e-07 to 1.6e-06, the most of 26 tried that pile up no residue, but that gain fades. Over the last 20 of 200 more cycles the mean growth is 6e-10 with that haste, and 1e-08 without. No other step was followed so long."}}, "optB88-vdW": {"outcomes": {"50 to 350 °C": "no growth of TiAl, with solid TiC favoured", "375 to 400 °C": "no growth of TiAl, with solid C favoured", "425 to 450 °C": "no growth of TiAl, with solid C favoured; the co-reactant by itself, from the clean face, goes on depositing its own metal", "475 to 650 °C": "the cycles deposit an excess of the co-reactant's metal, with solid C favoured; the co-reactant by itself, from the clean face, goes on depositing its own metal"}, "°C": [100, 150, 200, 250, 300, 350, 400], "Ti in a cycle": [0.044, 0, 0, 0, 0, 0, 0], "Al in a cycle": [0, 0, 0, 0.013, 0.058, 0.017, 0.064], "Ti from the precursor alone": [0, 0, -0.041, "etches all within reach", "etches all within reach", "etches all within reach", "etches all within reach"], "atoms from Al(C2H5)3 alone, in one dose after a long exposure of the clean face": [0, 0.011, 0, 0.0054, 0, 0, 0.062], "still_changing_in_the_last_cycle": "100, 150, 275, 350 and 400 °C", "at_400_°C_where_the_cycles_give_no_growth": {"left_on_each_nm2": {"Al*": 18, "C*": 12, "Al(C2H5)*": 4.7}, "most_limiting_step": "C2H2* → C2H2(g), in the dose and purge of Al(C2H5)3. Its barrier on the bare face is 2.60 eV. Made ten times faster both ways, it raises the growth a few cycles later from 9.5e-06 to 0.0054, the most of 26 tried that pile up no residue. Over the last 20 of 200 more cycles the mean growth is 0.0056 with that haste, and 9.7e-06 without."}}, "RPBE": {"outcomes": {"50 °C": "no growth of TiAl", "75 to 350 °C": "no growth of TiAl, with solid TiC favoured", "375 to 400 °C": "no growth of TiAl, with solid TiC favoured; the co-reactant by itself, from the clean face, goes on depositing its own metal", "425 to 550 °C": "no growth of TiAl, with solid C favoured; the co-reactant by itself, from the clean face, goes on depositing its own metal", "575 to 650 °C": "the cycles deposit an excess of the co-reactant's metal, with solid C favoured; the co-reactant by itself, from the clean face, goes on depositing its own metal"}, "°C": [100, 150, 200, 250, 300, 350, 400], "Ti in a cycle": [0.0063, 0, 0, 0, 0, 0.0073, 0.011], "Al in a cycle": [0, -0.02, 0, 0.034, 0.04, 0.027, 0.035], "Ti from the precursor alone": [0, 0, 0, 0, -0.019, -0.028, -0.049], "atoms from Al(C2H5)3 alone, in one dose after a long exposure of the clean face": [0, 0.0053, 0.0098, 0.02, 0.044, 0.14, 0.22], "still_changing_in_the_last_cycle": "150, 300 to 350 and 400 to 450 °C", "at_400_°C_where_the_cycles_give_no_growth": {"left_on_each_nm2": {"Al*": 13, "C*": 7.2, "Al(C2H5)*": 0.93, "C2*": 0.75}, "most_limiting_step": "TiI4* → TiI3* + I*, in the dose and purge of TiI4. Its barrier on the bare face is 0.22 eV. Made ten times faster both ways, it raises the growth a few cycles later from 0.011 to 0.11, the most of 16 tried that pile up no residue. Over the last 20 of 200 more cycles the mean growth is 0.076 with that haste, and 0.011 without."}}, "rev-vdW-DF2, if every adsorbate crowds every other": {"50 to 75 °C": "no growth of TiAl, with solid TiH2 favoured", "100 to 350 °C": "no growth of TiAl, with solid TiC favoured", "375 °C": "self-limited growth, with solid TiC favoured", "400 to 425 °C": "growth, off the film's composition, with solid TiC favoured; the co-reactant by itself, from the clean face, goes on depositing its own metal", "450 to 500 °C": "growth, off the film's composition, with solid TiC favoured; a dose converts or removes nearly all of the main solid within reach, so the amounts may depend on that assumed depth; the co-reactant by itself, from the clean face, goes on depositing its own metal", "525 °C": "etching, with solid TiC favoured; a dose converts or removes nearly all of the main solid within reach, so the amounts may depend on that assumed depth; the co-reactant by itself, from the clean face, goes on depositing its own metal", "550 to 650 °C": "etching, with solid C favoured; a dose converts or removes nearly all of the main solid within reach, so the amounts may depend on that assumed depth; the co-reactant by itself, from the clean face, goes on depositing its own metal"}, "rev-vdW-DF2, if a metal atom can join or leave the film with one halogen, as at a kink": {"50 to 375 °C": "no growth of TiAl, with solid TiC favoured", "400 to 425 °C": "no growth of TiAl, with solid C favoured", "450 to 475 °C": "no growth of TiAl, with solid C favoured; the co-reactant by itself, from the clean face, goes on depositing its own metal", "500 to 650 °C": "the cycles deposit an excess of the co-reactant's metal, with solid C favoured; the co-reactant by itself, from the clean face, goes on depositing its own metal"}}, "one_simulated_cycle": {"about": "Cycle 100 of rev-vdW-DF2's simulation at 400 °C, on each nm². Only the largest amounts are given.", "doses": [{"dose": "TiI4", "gases_given_off_less_taken_up": {"C2H4(g)": 0.078, "H2(g)": 0.044}, "left_after_its_purge": {"Al*": 14, "C*": 12, "Al(C2H5)*": 4.6}, "change_in_solids": {}}, {"dose": "Al(C2H5)3", "gases_given_off_less_taken_up": {"C2H4(g)": 0.19, "H2(g)": 0.1, "Al(C2H5)3(g)": -0.092, "C2H2(g)": 0.0057}, "left_after_its_purge": {"Al*": 14, "C*": 12, "Al(C2H5)*": 4.7}, "change_in_solids": {}}], "atoms_still_piling_up_in_each_cycle": {"Al": 0.091}}, "simulated_window_up_to_400_°C": {"rev-vdW-DF2": "none", "r²SCAN+rVV10": "none", "optB88-vdW": "none", "RPBE": "none", "agreement": "No functional has one.", "rev-vdW-DF2, if every adsorbate crowds every other": "none", "rev-vdW-DF2, if the steps whose tops weren't found have no barrier": "none", "rev-vdW-DF2, if a metal atom can join or leave the film with one halogen, as at a kink": "none"}}